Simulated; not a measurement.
{"formula": "Pd9AgZn2", "space_group": "P4/mmm", "property": "Bader charges", "method": {"name": "r²SCAN, with Bader's analysis of the density", "program": "our DFT code", "known_error": "In our tests on over 100 crystals, our DFT code's and VASP's mean charges of an element differed by 0.01 e in the median, and by about 0.3 e at most, in perchlorates, where our DFT code's match a calculation with all the electrons."}, "notes": ["Sites are numbered by element in the order of the structure's list, and are given only where an element's atoms differ by 0.05 e or more.", "A Bader charge is not an oxidation state: in a salt it's usually smaller, and in an alloy it also counts how the atoms share the space.", "Our own script averages the atoms' charges, and gives any maximum of the density on a bond between two like atoms of a non-metal or metalloid to those atoms.", "Electrons between the atoms, as in an electride, count as an atom's unless the density has a maximum there."], "values": {"mean_charges_e": {"Pd": -0.15, "Ag": 0.16, "Zn": 0.58}, "charges_of_unlike_sites_e": {"Pd1": -0.1, "Pd2": -0.2, "Pd3": -0.16, "Pd4": -0.13}, "mean_basin_volumes_Å3": {"Pd": 15.6, "Ag": 14.9, "Zn": 11.1}}, "structure": {"cell": {"a": 3.921, "c": 11.57}, "sites": [["Pd", "1a", 0, 0, 0], ["Pd", "2e", 0, 0.5, 0.5], ["Pd", "2g", 0, 0, 0.3364], ["Pd", "4i", 0, 0.5, 0.1739], ["Ag", "1c", 0.5, 0.5, 0], ["Zn", "2h", 0.5, 0.5, 0.3368]], "relaxed_in": "r²SCAN", "starting_structure": "a calculated one from the Alexandria database"}, "ground_state": {"method": "r²SCAN", "program": "our DFT code", "energy_above_hull_meV_per_atom": 27, "magnetic_order": "none"}, "run_times": {"this_property": ["Our DFT code, r²SCAN single point with Bader charges (12 atoms, 486 k-points): 79 s on 4 vCPUs (Intel Xeon)."]}}